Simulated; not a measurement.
{"formula": "Ba7Nb6O21", "space_group": "R-3m", "property": "electric field gradients and quadrupole couplings", "method": {"name": "r²SCAN", "program": "dft", "known_error": "In our tests on 74 crystals, 83 quadrupole couplings of various elements lay typically 10% from the measured ones, and within 25% four times in five, though small ones can be far off."}, "notes": ["The gradients are for atoms at rest. Vzz is the tensor's principal value of largest size. A coupling is the size of eQVzz/h, for the isotope's tabulated quadrupole moment Q (Stone, IAEA, INDC(NDS)-0833, 2021). A site's number counts its element's sites in the structure's order."], "caution": "Some of these results are doubtful; see the notes after them.", "structure": {"cell": {"a": 5.805, "c": 49.667}, "sites": [["Ba", "3a", 0, 0, 0], ["Ba", "6c", 0, 0, 0.1498], ["Ba", "6c", 0, 0, 0.2355], ["Ba", "6c", 0, 0, 0.382], ["Nb", "6c", 0, 0, 0.0723], ["Nb", "6c", 0, 0, 0.3097], ["Nb", "6c", 0, 0, 0.4562], ["O", "9e", 0.5, 0, 0], ["O", "18h", 0.1635, 0.8365, 0.4731], ["O", "18h", 0.1647, 0.8353, 0.0931], ["O", "18h", 0.1658, 0.8342, 0.9532]], "relaxed_in": "r²SCAN", "starting_structure": "a guess, made by putting other elements into another crystal's structure, and relaxing or resizing it with learned potentials"}, "values": {"sites": {"Ba1": {"Vzz_1e21_V_per_m2": -2.9, "asymmetry": 0.0, "isotope": "137Ba", "quadrupole_coupling_size_MHz": 16.5, "highest_NQR_line_MHz": 8.26}, "Ba2": {"Vzz_1e21_V_per_m2": 0.99, "asymmetry": 0.0, "isotope": "137Ba", "quadrupole_coupling_size_MHz": 5.63, "highest_NQR_line_MHz": 2.82}, "Ba3": {"Vzz_1e21_V_per_m2": -2.67, "asymmetry": 0.0, "isotope": "137Ba", "quadrupole_coupling_size_MHz": 15.2, "highest_NQR_line_MHz": 7.61}, "Ba4": {"Vzz_1e21_V_per_m2": -1.68, "asymmetry": 0.0, "isotope": "137Ba", "quadrupole_coupling_size_MHz": 9.57, "highest_NQR_line_MHz": 4.79}, "Nb1": {"Vzz_1e21_V_per_m2": 1.82, "asymmetry": 0.0, "Vzz_axis": "along c", "isotope": "93Nb", "quadrupole_coupling_size_MHz": 14.1, "highest_NQR_line_MHz": 2.35}, "Nb2": {"Vzz_1e21_V_per_m2": 1.07, "asymmetry": 0.0, "Vzz_axis": "along c", "isotope": "93Nb", "quadrupole_coupling_size_MHz": 8.3, "highest_NQR_line_MHz": 1.38}, "Nb3": {"Vzz_1e21_V_per_m2": 6.29, "asymmetry": 0.0, "Vzz_axis": "along c", "isotope": "93Nb", "quadrupole_coupling_size_MHz": 48.7, "highest_NQR_line_MHz": 8.12}, "O1": {"Vzz_1e21_V_per_m2": 0.96, "asymmetry": 0.09, "isotope": "17O", "quadrupole_coupling_size_MHz": 0.592, "highest_NQR_line_MHz": 0.177}, "O2": {"Vzz_1e21_V_per_m2": -1.92, "asymmetry": 0.15, "isotope": "17O", "quadrupole_coupling_size_MHz": 1.19, "highest_NQR_line_MHz": 0.355}, "O3": {"Vzz_1e21_V_per_m2": 1.52, "asymmetry": 0.1, "isotope": "17O", "quadrupole_coupling_size_MHz": 0.94, "highest_NQR_line_MHz": 0.282}, "O4": {"Vzz_1e21_V_per_m2": 1.52, "asymmetry": 0.07, "isotope": "17O", "quadrupole_coupling_size_MHz": 0.943, "highest_NQR_line_MHz": 0.283}}}, "ground_state": {"method": "r²SCAN", "program": "dft", "energy_above_hull_meV_per_atom": 0, "magnetic_order": "none"}, "notes_on_the_results": {"notes": ["At Nb2, a coarser mesh of k-points changes the gradient by 7%.", "By Löwdin's projections, Nb1's d orbitals hold 3.15 electrons, and dxy + dx²−y² − (dxz + dyz)/2 − dz² is +0.01, with z along the axis of Vzz; Nb2's d orbitals hold 3.27 electrons, and dxy + dx²−y² − (dxz + dyz)/2 − dz² is 0.00, with z along the axis of Vzz; Nb3's d orbitals hold 3.15 electrons, and dxy + dx²−y² − (dxz + dyz)/2 − dz² is +0.10, with z along the axis of Vzz. These counts move charge from anions to cations, so they compare only between sites with like neighbours, and to about 0.03 electron. A positive imbalance makes Vzz more positive, but uneven p orbitals, which aren't counted, often outweigh it.", "At Ba1, Ba2, Ba3, Ba4, O1, O2, O3 and O4, a coarser mesh of k-points may change the gradient by up to a quarter, or by 0.04 × 10²¹ V/m² where it is small.", "The remaining notes are on the crystal's structure and ground state.", "The ground state's Fermi level lies about 0.4 eV above a gap of about 2.7 eV, with 2 electrons between them for every 34 atoms."]}, "run_times": {"this_property": ["r²SCAN single point with electric field gradients, 2 runs (34 atoms): 19 s (98 k-points) and 41 s (338 k-points) on 16 vCPUs (AMD EPYC).", "r²SCAN single point (34 atoms, 196 k-points): 24 s on 16 vCPUs (AMD EPYC).", "Together these used 22 vCPU-minutes."]}}